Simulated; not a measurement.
{"film": "amorphous Ga–Zn oxide (Ga:Zn = 5:1)", "defect": "an oxygen vacancy", "method": "Plane-wave PAW DFT in VASP 6.6.1, with the potentials In_d, Ga_d_GW, Zn, O and H, at 450 eV, in a periodic amorphous cell of about 72 metal atoms, made self-consistent at the one k-point (¼, ¼, ¼). Each run begins with a rough one in PBEsol, which in a charged cell gives a BRMIX warning, as it starts from neutral atoms. Every run is a single point at a structure that r²SCAN relaxed in our DFT code, in a cell that a learned potential had quenched. A defect's structure is a minimum from a search about one site. It needn't be the lowest there, nor its charge the stable one. The cell has one defect for about 100 O, and a uniform background cancels any charge. Its O are matched to the perfect film's by the least movement, which also names any vacant site, and a distance from the defect is from the nearest of that site and its H. r²SCAN and LAK are meta-GGAs, and HSE06 is a screened hybrid. A quadrupole coupling, as NMR sees it, is C_Q = eQV_zz/h, where V_zz is the largest principal value in size of the electric field gradient at the nucleus, with the atoms at rest and no spin. η is that tensor's asymmetry, from 0 to 1, and near 1 the sign of C_Q means little. Q is 2.85783 for ²H, −25.58 for ¹⁷O, 772 for ¹¹⁵In, 107 for ⁷¹Ga and 122 for ⁶⁷Zn, in mb (Pyykkö, Mol. Phys. 116, 1328, 2018), the last good to 8%. The cores are frozen, so their polarisation is left out. The atoms described are any H, any hydroxyl's O, the nearest metal to any H on metal and, where electrons are trapped, the nearby metal or pair of metals whose spheres gain most s electrons in r²SCAN. Beside an H, those must also match the metals that hold the electrons in our DFT code. If that leaves no O or no metal, the most changed one is added, which is that within 4 Å whose 1s level the defect moves most, up or down. In, Ga and Zn count as bonded to O within 2.65, 2.35 and 2.5 Å, and to H within 2.45, 2.2 and 2.25, and H to O within 1.3.", "film's_making": "The film is modelled by 8 cubic, periodic and stoichiometric cells of 174 atoms, with no surface and no hydrogen of their own. A learned potential cooled each from a melt, at 10 K/ps from 1,900 to 700 K, at no pressure. r²SCAN relaxed the cells to zero pressure, though a cube keeps a shear stress of about 1 GPa, and aged them: it put a vacancy (neutral, and +2) or a proton at each O, or a hydride beside each metal atom, relaxed, undid that and relaxed again, and kept any form that was over 0.04 eV lower with no O–O or metal–metal bond. A wider search can still find lower ones. A sputtered or ALD film isn't made so, and its structure may differ.", "known_errors": "Against PySCF's r²SCAN with all electrons in 11 small molecules, the gradients at In, Ga and Zn were on average 10 to 12% too small with the usual potentials, and 2 to 4% with semicore ones, which free the next s and p shells. With either they were about 4% too small at O, and 3% too large at H. In four cells of amorphous InGaZnO₄, semicore potentials raised In's by 10%, Ga's by 9% and Zn's by 4%. No value here is corrected for that. In five defects' cells with the usual potentials, a cutoff of 600 eV or four k-points moved an element's in r²SCAN by under 1% on average. No larger cell was tried, and no second code has repeated a film.", "lab_check": "Against seven measured couplings of Zn, Ga and O in crystalline oxides and hydroxides, r²SCAN's median miss was 20%, which misses our bar of 15%, LAK's 20% and HSE06's 18%. r²SCAN's were 20 to 26% too small at three Ga, 43% at the one Zn, and up to 17% too large at three O. With semicore potentials, which we tried afterwards, its median miss was 18%. We found none at In or H, or in a film.", "series": "Quadrupole couplings: oxygen vacancies in amorphous Ga–Zn oxide (Ga:Zn = 5:1)", "cell": {"name": "cell 7, site 167", "atoms_with_no_defect": "Ga60 Zn12 O102", "side_Å": 12.86, "film's_density_g/cm³": 5.2}, "charge": "0", "metals_about_the_vacant_site_in_the_perfect_film": "Ga2Zn", "atoms_within_4_Å_of_the_defect_or_described_below,_by_their_numbers_in_this_cell,_xyz_in_Å": "the vacant site: 0.00 0.00 0.00; Ga 58: 0.71 -1.14 0.54; Ga 13: -1.52 -0.39 0.03; Zn 60: 1.34 1.68 0.71; O 118: 2.19 -0.10 1.01; O 168: 0.93 2.04 -1.19; O 98: -2.30 1.28 -0.16; O 87: 1.25 -2.14 -0.95; Ga 25: 1.61 0.64 -2.22; O 107: -1.83 -1.52 -1.52; O 84: 0.13 1.57 2.37; O 122: 0.12 -2.01 2.14; O 137: 0.33 -0.52 -2.90; Ga 30: -0.22 -2.33 -2.16; O 76: -2.66 -1.22 1.29; Zn 70: -1.99 2.10 -1.81; O 143: 3.22 0.23 -1.56; Ga 6: -1.61 -1.69 2.73; Ga 38: 1.19 0.87 3.68", "nuclei": [{"nucleus": "¹⁷O of atom 168", "is": "the most changed O within 4 Å", "neighbours_(and_how_many_O_each_metal_has)": "Ga at 1.87 Å (4 O), Ga at 1.87 Å (4 O), Zn at 1.97 Å (4 O)", "from_the_defect_Å": 2.53, "in_the_perfect_film": "Ga at 1.83 Å (4 O), Ga at 1.84 Å (4 O), Zn at 2.02 Å (5 O)", "moved_from_there_Å": 0.22, "in_the_perfect_film_in_r²SCAN": {"C_Q_MHz": 5.3, "η": 0.57}, "C_Q_MHz": {"r²SCAN": 5.16, "LAK": 4.77, "HSE06": 5.36}, "η": {"r²SCAN": 0.41, "LAK": 0.41, "HSE06": 0.41}}, {"nucleus": "⁷¹Ga of atom 13", "is": "a metal with a share of the trapped electrons", "neighbours": "O at 1.85, 1.90 and 1.94 Å; nearest metal Ga at 2.41 Å", "from_the_defect_Å": 1.57, "in_the_perfect_film": "O at 1.80, 1.82, 1.83 and 1.90 Å; nearest metal Ga at 2.86 Å", "moved_from_there_Å": 0.27, "s_electrons_gained_in_r²SCAN": 0.1, "in_the_perfect_film_in_r²SCAN": {"C_Q_MHz": 15.7, "η": 0.34}, "C_Q_MHz": {"r²SCAN": -22.3, "LAK": -23.8, "HSE06": -23.5}, "η": {"r²SCAN": 0.49, "LAK": 0.47, "HSE06": 0.48}}, {"nucleus": "⁷¹Ga of atom 58", "is": "a metal with a share of the trapped electrons", "neighbours": "O at 1.87, 1.87 and 1.91 Å; nearest metal Ga at 2.41 Å", "from_the_defect_Å": 1.45, "in_the_perfect_film": "O at 1.83, 1.83, 1.84 and 1.87 Å; nearest metal Zn at 2.92 Å", "moved_from_there_Å": 0.42, "s_electrons_gained_in_r²SCAN": 0.08, "in_the_perfect_film_in_r²SCAN": {"C_Q_MHz": -11.1, "η": 0.53}, "C_Q_MHz": {"r²SCAN": 15.3, "LAK": 15.6, "HSE06": 15.9}, "η": {"r²SCAN": 0.89, "LAK": 1.0, "HSE06": 0.94}}], "other_atoms_within_4_Å": {"columns": "the atom (and its neighbours), its distance from the defect in Å, C_Q in MHz in the perfect film in r²SCAN, the same here in r²SCAN, LAK and HSE06, and η here in r²SCAN", "rows": ["Zn 60 (4 O, was 5 O) 2.27 25.4 24.1 24.6 24.3 0.09", "O 118 (Ga2Zn) 2.41 5.73 5.87 5.62 5.98 0.54", "O 98 (Ga2Zn) 2.63 5.94 5.83 5.52 6.02 0.56", "O 87 (Ga2Zn) 2.65 6.65 6.05 5.72 6.18 0.23", "Ga 25 (4 O) 2.81 28.3 23.9 24.1 24.6 0.82", "O 107 (Ga3) 2.82 5.62 5.18 4.89 5.35 0.32", "O 84 (Ga2Zn) 2.85 -5.28 5.39 5.13 5.52 0.69", "O 122 (Ga3) 2.94 6.27 5.88 5.45 6.08 0.31", "O 137 (Ga3) 2.97 5.19 4.97 4.58 5.18 0.28", "Ga 30 (5 O) 3.18 10.1 -11.3 -11.4 -11.9 0.49", "O 76 (Ga3) 3.20 5.29 4.94 4.60 5.13 0.39", "Zn 70 (4 O) 3.41 44.7 45.1 45.7 45.8 0.71", "O 143 (Ga2, was Ga2Zn) 3.59 -4.65 -4.68 -4.44 -4.86 0.84", "Ga 6 (4 O) 3.59 -7.9 -7.9 -7.9 -8.3 0.19", "Ga 38 (4 O) 3.96 -22.9 -23.5 -23.6 -24.6 0.31"]}, "run_times": ["r²SCAN ground state, with core levels and field gradients, in VASP, 2 runs (173 to 174 atoms): 693 to 826 s each on 16 vCPUs (AMD EPYC).", "LAK ground state, with core levels and field gradients, in VASP (173 atoms): 648 s on 16 vCPUs (AMD EPYC).", "HSE06 ground state, with core levels and field gradients, in VASP (173 atoms): 2,742 s on 16 vCPUs (Intel Xeon)."]}